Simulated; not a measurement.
{"formula": "ScGaMoO6", "space_group": "P4_2nm", "property": "band gap", "method": {"name": "HSE06, without phonons or spin–orbit coupling, but for the values that name the coupling", "program": "dft", "known_error": "In our tests on 25 oxides of early transition metals to which it gave 2 to 4 eV, HSE06 missed the measured gap, mostly an edge of absorption, by 0.4 eV on average, and was usually too wide."}, "values": {"band_gap_eV": 2.88, "gap_type": "direct", "valence_top_at": "Γ", "conduction_bottom_at": "Γ", "least_direct_gap_eV": 2.88, "band_gap_with_spin_orbit_eV": 2.88}, "structure": {"cell": {"a": 4.673, "c": 9.076}, "sites": [["Sc", "2a", 0, 0, 0], ["Ga", "2a", 0, 0, 0.3288], ["Mo", "2a", 0, 0, 0.6659], ["O", "4c", 0.1852, 0.1852, 0.4994], ["O", "4c", 0.1992, 0.1992, 0.8124], ["O", "4c", 0.2069, 0.2069, 0.1706]], "relaxed_in": "r²SCAN", "starting_structure": "a calculated one from the Alexandria database"}, "ground_state": {"method": "r²SCAN", "program": "dft", "energy_above_hull_meV_per_atom": 87, "band_gap_eV": 1.88, "magnetic_order": "none"}, "notes_on_the_results": {"notes": ["Spin–orbit coupling doesn't change the gap in r²SCAN on this structure, and so is taken not to change HSE06's."]}, "run_times": {"this_property": ["HSE06 single point with band energies (18 atoms, 75 k-points, bands at 6 k-points): 36 s on 16 vCPUs (AMD EPYC).", "r²SCAN+SOC single point with band energies (18 atoms, 75 k-points, with a search for the band edges over many further k-points): 37 s on 16 vCPUs (AMD EPYC).", "Together these used 19 vCPU-minutes.", "Of these, the runs added for a study of the band edges with spin–orbit coupling (methods run: r²SCAN+SOC) used 9.9 vCPU-minutes.", "A calculation may also rest on runs that weren't added for it."]}}